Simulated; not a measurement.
{"formula": "ZnAlPS", "space_group": "R3m", "property": "surface energy and band edges", "of": {"face": "(0 1 -1 5)", "terminations": ["Al, with P at 0.33 Å beneath it as cut", "S, with Zn at 0.26 Å beneath it as cut"]}, "method": {"name": "r²SCAN on a slab", "program": "dft"}, "notes": ["The cut breaks 3.1 Al–P (2.35 Å), 3.1 Zn–P (2.33 Å) and 3.1 Zn–S (2.38 Å) bonds per nm², for the two new faces together.", "The slab's two sides differ, so its energy and stress are their means, and any pair of numbers is in the order of the terminations.", "The slab is bare and stoichiometric. A learned potential (PET-OMat) chose its cut.", "The remaining notes are on the crystal's structure and ground state.", "The gap in r²SCAN is typically 20 to 30% too narrow, by our tests."], "caution": "Some of these results are doubtful; see the notes after them.", "structure": {"cell": {"a": 3.847, "c": 18.768}, "sites": [["Zn", "3a", 0, 0, 0], ["Al", "3a", 0, 0, 0.4977], ["P", "3a", 0, 0, 0.1243], ["S", "3a", 0, 0, 0.6207]], "relaxed_in": "r²SCAN", "starting_structure": "a calculated one, made by putting other elements into a structure from the Materials Project or the Crystallography Open Database and relaxing it with the learned potential PET-OMat", "slab": {"atoms": 36, "thickness_A": 22.4, "surface_cell": {"a": 3.85, "b": 8.58, "gamma": 77.0}}}, "values": {"mean_surface_energy_J_per_m2": null, "ionisation_energy_eV": null, "electron_affinity_eV": null}, "ground_state": {"method": "r²SCAN", "program": "dft", "energy_above_hull_meV_per_atom": 0, "magnetic_order": "none"}, "notes_on_the_results": {"notes": ["As cut, the slab has an electric field inside, from a polar cut or from charge that passes between its sides, and it wasn't relaxed. Another termination of this face needn't have one. Such a field tilts a slab's levels, and makes its energy depend on its thickness. So its figures are unreliable, and none is given as a value."], "on_the_method": {"known_error": "None applies, since it gives no value."}}, "run_times": {"this_property": ["The learned potential PET-OMat, first guess at the structure, which DFT may not use (4 atoms): 9 s on 4 vCPUs (Intel Xeon).", "The learned potential PET-OMat, screening and relaxations of candidate slabs, 4 runs (at most 128 atoms): from 21 s (1 face) to 2.2 min (12 faces) on 16 vCPUs (AMD EPYC), summing to 3.9 min.", "r²SCAN relaxation in a fixed cell, 5 runs (cell with vacuum): from 14 s (20 atoms, 15 k-points, 6 steps) to 53 s (28 atoms, 60 k-points, 3 steps) on 16 vCPUs (AMD EPYC), summing to 2.4 min.", "r²SCAN single point, 9 runs: from 6 s (4 atoms, 208 k-points) to 59 s (4 atoms, 2,835 k-points) on 4 vCPUs (AMD EPYC), summing to 3.6 min.", "r²SCAN single point, 11 runs (cell with vacuum): from 10 s (20 atoms, 24 k-points) to 2.0 min (36 atoms, 105 k-points) on 16 vCPUs (AMD EPYC), summing to 9.3 min.", "r²SCAN single point with band energies, 2 runs (cell with vacuum): 59 s (40 atoms, 16 k-points, bands at 20 k-points) and 1.9 min (28 atoms, 135 k-points, bands at 35 k-points) on 16 vCPUs (AMD EPYC).", "r²SCAN single point with band energies (4 atoms, 108 k-points, bands at 1 k-point): 6 s on 4 vCPUs (AMD EPYC).", "HSE06 single point (4 atoms, 108 k-points): 6 s on 16 vCPUs (AMD EPYC).", "HSE06 single point, 2 runs (cell with vacuum): 2.2 min (28 atoms, 4 k-points) and 12 min (20 atoms, 24 k-points) on 16 vCPUs (AMD EPYC).", "Together these used 9.0 vCPU-hours.", "These runs were for 5 cuts of its faces together."]}}